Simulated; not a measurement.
{"formula": "Y2PdGe3", "space_group": "P6/mmm", "property": "relaxed structure and formation energy", "method": {"name": "r²SCAN", "program": "dft", "known_error": "On alloys and other crystals with few anions or none in our tests, it missed measured formation enthalpies by 0.05 eV per atom and volumes by 1.5% on average. Its competing phases and elements may have used any of our builds. Put on one zero, their energies agreed within 0.13 meV per atom in nine of ten, but about one magnetic run in fifty ended in another state."}, "notes": ["A learned potential took the relaxation's first steps, and DFT finished it. No distortion of lower symmetry was looked for, except any that an order of spins or orbitals brings, so the crystal may be unstable against one.", "The hull is built from a list of measured and predicted phases of these elements, in the same method. Most of those were relaxed by a learned potential and then loosely by DFT, which in a few left the potential's cell as it was.", "In our tests the cohesive energies of 22 transition metals missed by 0.4 eV per atom on average, and a compound carries its elements' errors in proportion.", "The states at the Fermi level are averaged over about 0.1 eV.", "A label such as Y1 counts that element's sites, in the structure's order.", "The formation energy is relative to hcp Y (ferromagnetic in r²SCAN, unlike the real metal; the moments lower that metal by about 40 meV per Y atom), fcc Pd (ferromagnetic in r²SCAN, unlike the real metal; the moments lower that metal by about 10 meV per Pd atom) and diamond Ge."], "structure": {"cell": {"a": 8.374, "c": 4.076}, "sites": [["Y", "1a", 0, 0, 0], ["Y", "3f", 0.5, 0, 0], ["Pd", "2d", "1/3", "2/3", 0.5], ["Ge", "6m", 0.1677, 0.3354, 0.5]], "relaxed_in": "r²SCAN", "before_relaxation": {"source": "a calculated one, made by putting other elements into a structure from the Materials Project or the Crystallography Open Database and relaxing it with the learned potential PET-OMat", "space_group": "P6/mmm", "cell": {"a": 8.444, "c": 4.065}, "sites": [["Y", "1a", 0, 0, 0], ["Y", "3f", 0.5, 0, 0], ["Pd", "2d", "1/3", "2/3", 0.5], ["Ge", "6m", 0.1677, 0.3354, 0.5]]}}, "values": {"formation_energy_eV_per_atom": -0.881, "energy_above_hull_meV_per_atom": 7, "cohesive_energy_eV_per_atom": 4.88, "band_gap_eV": 0.0, "states_at_fermi_level_per_eV_per_atom": 0.33, "unenhanced_sommerfeld_coefficient_mJ_per_K2_per_mol_of_atoms": 0.77, "density_g_per_cm3": 6.74, "volume_Å3_per_atom": 20.63, "magnetic_order": "none", "dimensions_of_bonding": 3, "is_polar": false, "nearest_neighbours_Å": {"Pd–Ge": 2.4, "Y–Ge": 3.16}, "neighbours": {"Y1": "12 Ge at 3.17 Å", "Y2": "8 Ge at 3.16 Å and 4 Pd at 3.16 Å", "Pd": "3 Ge at 2.40 Å and 6 Y at 3.16 Å", "Ge": "1 Pd at 2.40 Å, 2 Ge at 2.43 Å and 6 Y (4 at 3.16 and 2 at 3.17 Å)"}, "lowest_mixture_of_other_formulas": [{"formula": "Y5Pd4Ge6", "space_group": "Immm", "share_of_atoms": 0.556, "formation_energy_eV_per_atom": -1.002, "structure_is_by_analogy": true}, {"formula": "Y2Ge3", "space_group": "Fmmm", "share_of_atoms": 0.278, "formation_energy_eV_per_atom": -0.826, "structure_is_from": "our own calculations"}, {"formula": "Y2PdGe6", "space_group": "Cmce", "share_of_atoms": 0.167, "formation_energy_eV_per_atom": -0.611, "structure_is_by_analogy": true}], "energy_above_that_mixture_meV_per_atom": 7}, "measured": ["Measured on Y2PdGe3 (AlB2-derived hexagonal, P6/mmm): band gap 0 eV (a metal, no gap)."], "notes_on_the_results": {"notes": ["Learned potentials relaxed some other structures of this formula and put them higher, and DFT didn't calculate them, so one may still be lower. The nearest is in space group Pmm2, and is estimated to lie about 25 meV per atom higher.", "The relaxed crystal is itself among the listed phases, one built by analogy with a form of Y₂PdSi₃.", "No lower state came from starting with parallel spins."]}, "run_times": {"relaxation_and_ground_state": ["The learned potential PET-MAD, first guess at the structure, which DFT may not use (12 atoms): 11 s on 4 vCPUs (AMD EPYC).", "r²SCAN single point, 5 runs (12 atoms): from 14 s (225 k-points, light settings) to 26 s (432 k-points) on 4 vCPUs (AMD EPYC), summing to 1.7 min.", "r²SCAN relaxation (12 atoms, 225 k-points, 5 steps): 10 s on 16 vCPUs (AMD EPYC).", "r²SCAN single point with band energies (12 atoms, 250 k-points, bands at 98 k-points): 11 s on 16 vCPUs (AMD EPYC).", "Together these used 13 vCPU-minutes."]}}